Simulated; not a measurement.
{"formula": "Ba2AuZn7", "space_group": "P-4m2", "property": "orbital make-up of the electronic states", "method": {"name": "r²SCAN, with Löwdin's projections of the states", "program": "our DFT code", "known_error": "In our tests on 61 crystals, our DFT code and VASP agreed within 0.05 eV on a centre and 1 point on a share nine times in ten, but another choice of orbitals often changes a share by 10 to 60% of itself, and typically moves a centre by 0.1 eV, or by 0.3 for an early metal's d and 0.7 for a metal's p."}, "notes": ["Our DFT code projects the states on free atoms' orbitals, made orthogonal by Löwdin's method, and our own script averages over energy, so counts and shares are approximate.", "A shell's centre is the mean energy of the middle 80% of its filled states, over all its element's atoms, and its marks are the means around their 10% and 90% points. Its count includes its share of the bonds, so a formally empty shell has one too.", "In our tests against measurement (in arXiv:1505.05245 and arXiv:2007.11150), r²SCAN put the d states of Zn and Cd 1.6 to 3.2 eV too high.", "Energies are from the Fermi level, and states are counted down to −12 eV, or −17 for Ba 5p and Zn 3d. A shell may have gaps between its marks, so its centre is a mean and needn't be a level. Weight in a distant band can pull a mark far out, and the centre too.", "Densities of states are of both spins, and are converged to about 5%, except beside narrow peaks and in dips. Those at the Fermi level are averaged over about 0.1 eV, so beside a steep edge they take in its tail.", "The empty d shell of Ba is projected on for the shares, and not for the counts.", "The d shell of Ba is wide enough to take in part of the neighbours' states, so its weight at the Fermi level can be too high.", "These states are calculated without spin–orbit coupling, which would split Au 5d and Ba 5p."], "caution": "Some of these results are doubtful; see the notes after them.", "values": {"filled_shells": {"Ba 5p": {"electrons_per_atom": 6.0, "centre_eV": -13.63, "lower_mark_eV": -13.8, "upper_mark_eV": -13.4}, "Au 5d": {"electrons_per_atom": 9.8, "centre_eV": -4.77, "lower_mark_eV": -6.1, "upper_mark_eV": -3.8}, "Zn 3d": {"electrons_per_atom": 10.0, "centre_eV": -7.38, "lower_mark_eV": -7.7, "upper_mark_eV": -6.9}}, "states_at_the_fermi_level_per_eV_per_atom": 0.61, "mean_states_per_eV_per_atom_in_ranges_from_the_fermi_level": {"−1.5 to 0 eV": 0.41, "−0.3 to 0 eV": 0.58, "0 to 0.3 eV": 0.54, "0 to 1.5 eV": 0.46}, "shares_at_the_fermi_level_percent": {"Ba 5d": 36, "Au 5d": 1, "Zn 3d": 1, "the rest": 62}, "states_at_the_fermi_level_per_eV_per_atom_of_its_element": {"Ba 5d": 1.11, "Au 5d": 0.058, "Zn 3d": 0.006}}, "structure": {"cell": {"a": 4.534, "c": 10.752}, "sites": [["Ba", "2g", 0, 0.5, 0.2494], ["Au", "1a", 0, 0, 0], ["Zn", "1b", 0.5, 0.5, 0], ["Zn", "1c", 0.5, 0.5, 0.5], ["Zn", "1d", 0, 0, 0.5], ["Zn", "2g", 0, 0.5, 0.6188], ["Zn", "2g", 0, 0.5, 0.8775]], "relaxed_in": "r²SCAN", "starting_structure": "a calculated one from the Alexandria database"}, "ground_state": {"method": "r²SCAN", "program": "our DFT code", "energy_above_hull_meV_per_atom": 81, "magnetic_order": "none"}, "notes_on_the_results": {"notes": ["Within 1.5 eV of the Fermi level the density of states, per eV and atom and averaged over about 0.1 eV, is highest (0.69) at +0.40 eV. It stays above half of that from −0.88 to +1.03 eV. Within 1.5 eV of the Fermi level it is lowest (0.24) at the lower end of that range.", "The rest of the states lies in shells that aren't named, such as most elements' outer s, or in no orbital, as between the atoms. At the Fermi level it is so large that the named shells are a poor description. Most metals' empty p shells aren't projected on, so their neighbours' counts and shares take in part of that weight."]}, "run_times": {"this_property": ["Our DFT code, r²SCAN single point with density of states, 2 runs (10 atoms, 256 k-points, 1,350-point k-mesh for the density of states): 26 to 33 s each on 16 vCPUs (AMD EPYC).", "Of these, the runs added for the analysis of the shells (methods run: r²SCAN) used 6.9 vCPU-minutes.", "Of these, the runs added for the analysis of the Fermi level (methods run: r²SCAN) used 8.8 vCPU-minutes.", "A calculation may also rest on runs that weren't added for it."]}}